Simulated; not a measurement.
{"formula": "C10H10BrNS", "space_group": "P-1", "property": "refractive index and optical absorption", "method": {"name": "r²SCAN+rVV10 by independent particles, moved to HSE06's gap, without excitons, local fields, phonons or spin–orbit coupling", "program": "dft", "known_error": "In our tests on three crystals of molecules or rare-gas atoms the refractive index was 6 to 9% too high, partly because their relaxed cells are denser than the measured ones."}, "notes": ["Local fields, which are strong in a molecule or a molecular ion, would lower the index most along its bonds, and can halve the birefringence.", "The onsets rest on HSE06's gap, which is too narrow in such crystals, and leave out excitons, which lower a real edge and so take back much of that error, or reverse it. In our two tests, that gap lay 0.3 and 0.4 eV above the measured edge of absorption.", "Coordinates of k are in the reciprocal axes of the conventional cell.", "The remaining notes are on the crystal's structure and ground state.", "In a crystal of molecules, the gap in r²SCAN+rVV10 was typically 35 to 45% narrower than by G₀W₀ in our tests."], "caution": "Some of these results are doubtful; see the notes after them.", "values": {"refractive_index_at_long_wavelengths": 1.85, "electronic_permittivity": 3.44, "refractive_index_at_589_nm": 1.92, "refractive_index_at_589_nm_by_polarisation": {"at 19° from a": 1.64, "at 6° from c": 1.98, "at 43° from b": 2.1}, "birefringence_at_long_wavelengths": 0.4, "birefringence_at_589_nm": 0.459, "abbe_number": 18, "onset_of_direct_absorption_at_1_per_μm_eV": 3.49, "onset_above_band_gap_eV": 0.02, "onset_of_direct_absorption_at_10_per_μm_eV": 3.71, "direct_absorption_at_589_nm_per_μm": 0, "efficiency_of_an_ideal_solar_cell_0.5_μm_thick_by_direct_absorption_percent": 1.3}, "structure": {"cell": {"a": 7.431, "b": 8.076, "c": 8.91, "alpha": 100.92, "beta": 91.31, "gamma": 109.81}, "sites": [["C", "2i", 0.0109, 0.1958, 0.391], ["C", "2i", 0.0632, 0.2667, 0.546], ["C", "2i", 0.0895, 0.295, 0.2803], ["C", "2i", 0.1981, 0.4402, 0.587], ["C", "2i", 0.2103, 0.1617, 0.9055], ["C", "2i", 0.2109, 0.461, 0.8715], ["C", "2i", 0.2225, 0.4682, 0.3215], ["C", "2i", 0.2773, 0.5408, 0.4774], ["C", "2i", 0.3048, 0.3268, 0.8854], ["C", "2i", 0.3914, 0.7013, 0.7407], ["H", "2i", -0.0034, 0.1932, 0.632], ["H", "2i", 0.0437, 0.2358, 0.1599], ["H", "2i", 0.0541, 0.3979, 0.8595], ["H", "2i", 0.055, 0.114, 0.9078], ["H", "2i", 0.0953, 0.938, 0.6453], ["H", "2i", 0.2535, 0.576, 0.9693], ["H", "2i", 0.2865, 0.0717, 0.92], ["H", "2i", 0.2778, 0.549, 0.2374], ["H", "2i", 0.4594, 0.3705, 0.8793], ["H", "2i", 0.4572, 0.7958, 0.8472], ["N", "2i", 0.2674, 0.5379, 0.7351], ["S", "2i", 0.4346, 0.7541, 0.5669], ["Br", "2i", 0.3059, 0.87, 0.1707]], "relaxed_in": "r²SCAN+rVV10", "starting_structure": "a measured one from the Crystallography Open Database"}, "ground_state": {"method": "r²SCAN+rVV10", "program": "dft", "energy_above_hull_meV_per_atom": 219, "magnetic_order": "none"}, "notes_on_the_results": {"notes": ["Every transition is moved up by 0.84 eV, which makes the least direct gap 3.49 eV, as in HSE06. That is also its band gap, to within 0.02 eV.", "The transition across r²SCAN+rVV10's least direct gap, at the zone-boundary point k = (0, 0.5, 0), is weak: its Kane energy 2|p|²/m is 0.04 eV, as a mean over polarisations. The first transition at that point whose mean Kane energy is 1 eV or more lies 1.41 eV higher.", "Some polarisation reaches 1 per μm at 3.49 eV, and at 3.60 eV all of them do, a spread of 0.11 eV. The first polarisation lies at 3° from c and the last at 27° from a, 71° apart.", "Up to 10 eV, the mean ε₂, smoothed by 0.1 eV, has peaks of 0.92 at 3.7 eV, 4.6 at 4.9 eV, 4.9 at 5.9 eV and 2.1 at 7.7 eV.", "Spin–orbit coupling, which is left out, narrows the least direct gap by 0.14 eV, and may move the onsets by as much."]}, "run_times": {"this_property": ["HSE06 single point with band energies (46 atoms, 3×3×3 k-mesh, bands at 9 k-points): 25 s on 32 vCPUs (AMD EPYC).", "r²SCAN+rVV10 single point with independent-particle optics (46 atoms, 48 k-points, 184 bands, k·p interpolation between the k-points): 46 s on 16 vCPUs (AMD EPYC).", "r²SCAN+rVV10 single point with independent-particle optics (46 atoms, 48 k-points, 1 k-point for the optics, 66 empty bands): 35 s on 16 vCPUs (AMD EPYC).", "Together these used 35 vCPU-minutes."]}}